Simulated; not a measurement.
{"formula": "GaTiTaO6", "space_group": "P4_2nm", "property": "band gap", "method": {"name": "HSE06, without phonons or spin–orbit coupling, but for the values that name the coupling", "program": "dft", "known_error": "In our tests on 25 oxides of early transition metals to which it gave 2 to 4 eV, HSE06 missed the measured gap, mostly an edge of absorption, by 0.4 eV on average, and was usually too wide."}, "notes": ["The change that spin–orbit coupling makes to the gap is from HSE06 made self-consistent with it."], "values": {"band_gap_eV": 3.51, "gap_type": "direct", "valence_top_at": "Γ", "conduction_bottom_at": "Γ", "least_direct_gap_eV": 3.51, "band_gap_with_spin_orbit_eV": 3.51, "least_direct_gap_with_spin_orbit_eV": 3.51}, "structure": {"cell": {"a": 4.624, "c": 8.992}, "sites": [["Ga", "2a", 0, 0, 0], ["Ti", "2a", 0, 0, 0.332], ["Ta", "2a", 0, 0, 0.666], ["O", "4c", 0.1953, 0.1953, 0.1673], ["O", "4c", 0.1955, 0.1955, 0.4982], ["O", "4c", 0.199, 0.199, 0.8321]], "relaxed_in": "r²SCAN", "starting_structure": "a calculated one from the Materials Project"}, "ground_state": {"method": "r²SCAN", "program": "dft", "energy_above_hull_meV_per_atom": 24, "band_gap_eV": 2.32, "band_gap_with_spin_orbit_eV": 2.32, "magnetic_order": "none"}, "run_times": {"this_property": ["HSE06 single point with band energies (18 atoms, 75 k-points, bands at 2 k-points): 30 s on 16 vCPUs (AMD EPYC).", "HSE06 single point (18 atoms, 18 k-points): 10 s on 16 vCPUs (AMD EPYC).", "HSE06+SOC single point (18 atoms, 18 k-points): 46 s on 16 vCPUs (AMD EPYC).", "Together these used 23 vCPU-minutes."]}}